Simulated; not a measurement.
{"formula": "C8H24Cl2N2O", "space_group": "C2/c", "property": "band gap", "method": {"name": "HSE06, without phonons or spin–orbit coupling, but for the values that name the coupling", "program": "dft", "known_error": "In our tests on crystals of molecules or rare-gas atoms, HSE06's gap was 2 to 4.6 eV narrower than our G₀W₀'s and 3.8 narrower than one measured band gap, though 0.3 above one edge of absorption."}, "notes": ["Coordinates of k are in the reciprocal axes of the conventional cell."], "values": {"band_gap_eV": 6.91, "gap_type": "indirect, but nearly direct", "valence_top_at": "zone-boundary point k = (0.5, 0.5, 0)", "conduction_bottom_at": "zone-boundary point k = (1, 0, 0)", "least_direct_gap_eV": 6.93, "least_direct_gap_at": "zone-boundary point k = (1, 0, 0)", "band_gap_with_spin_orbit_eV": 6.9}, "structure": {"cell": {"a": 23.575, "b": 4.94, "c": 10.844, "beta": 101.74}, "sites": [["C", "8f", 0.1297, 0.1746, 0.193], ["C", "8f", 0.1529, 0.0815, 0.7624], ["C", "8f", 0.2046, 0.0247, 0.8685], ["C", "8f", 0.2273, 0.2794, 0.941], ["H", "8f", 0.0218, 0.3252, 0.8131], ["H", "8f", 0.0425, 0.0723, 0.1785], ["H", "8f", 0.0544, 0.306, 0.0719], ["H", "8f", 0.0687, -0.0225, 0.055], ["H", "8f", 0.1186, 0.1726, 0.8035], ["H", "8f", 0.1277, 0.3374, 0.2596], ["H", "8f", 0.156, 0.2402, 0.1264], ["H", "8f", 0.1639, 0.2298, 0.6959], ["H", "8f", 0.1911, 0.1214, 0.4331], ["H", "8f", 0.1907, 0.3894, 0.966], ["H", "8f", 0.2396, 0.0727, 0.3318], ["H", "8f", 0.2455, 0.4171, 0.8797], ["O", "4e", 0, 0.7979, 0.25], ["N", "8f", 0.0697, 0.1326, 0.1204], ["Cl", "8f", 0.0673, 0.3637, 0.4381]], "relaxed_in": "r²SCAN+rVV10", "starting_structure": "a measured one from the Crystallography Open Database"}, "ground_state": {"method": "r²SCAN+rVV10", "program": "dft", "energy_above_hull_meV_per_atom": 53, "band_gap_eV": 5.95, "magnetic_order": "none"}, "notes_on_the_results": {"notes": ["The gap with spin–orbit coupling is HSE06's, less the 0.01 eV that the coupling takes from the gap in r²SCAN on this structure.", "The remaining notes are on the crystal's structure and ground state.", "Its volume ends 7% smaller than in the measured structure from which it began. The calculation leaves out thermal and zero-point expansion."]}, "run_times": {"this_property": ["HSE06 single point with band energies (74 atoms, 10 k-points, bands at 5 k-points): 61 s on 16 vCPUs (Intel Xeon).", "r²SCAN single point, 2 runs (74 atoms): 13 s (25 k-points) and 15 s (80 k-points) on 16 vCPUs (Intel Xeon).", "r²SCAN single point with band energies, 2 runs (74 atoms, 25 k-points): 23 s (bands at 50 k-points) and 25 s (bands at 37 k-points) on 16 vCPUs (Intel Xeon).", "r²SCAN+SOC single point with band energies (74 atoms, 25 k-points, with a search for the band edges over many further k-points): 35 s on 16 vCPUs (Intel Xeon).", "Together these used 46 vCPU-minutes.", "Of these, the runs added for a study of the band edges with spin–orbit coupling (methods run: r²SCAN, r²SCAN+SOC) used 30 vCPU-minutes.", "A calculation may also rest on runs that weren't added for it."]}}